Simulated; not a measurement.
{"material": "amorphous Al₈₀La₁₅Ca₅ oxide", "family": "silicate glasses and oxynitrides", "design": {"base": "Al", "second": "La", "second_percent": 15, "third": "Ca", "third_percent": 5, "fourth": null, "fourth_percent": 0, "nitrogen": 0}, "nominal_atomic_percent": {"Al": 32.32, "Ca": 2.02, "La": 6.06, "O": 59.6}, "method": "One cell of this glass, which learned potentials quenched from the melt and DFT then relaxed. One cell's values scatter about the glass's. Springs kept the hot anions from pairing. So fast a quench leaves more disorder than a real glass has, and the composition may really crystallise or unmix. VASP then calculated the cells in r²SCAN+rVV10 at one k-point, without spin. A cell counts as relaxed if no force is over 0.15 eV/Å. A learned potential proposes how the ions follow a strain or a field, and directions in which it slides are pinned. That can leave one cell's modulus a fifth too high. The moduli are Voigt's averages, an upper bound. Neighbours are counted within 1.32 times the cation's usual distance to its three nearest anions, and their means are over the cations. The mean bond length averages each kind of bond's median. The formation energy is from the elements' crystals and molecules, whose runs had their own cutoff and k-meshes, with no correction. The electrons' responses are plain r²SCAN's. The spectrum is of independent electrons on a finer mesh, with the empty bands raised by HSE06's shift. Tauc's line is fitted where α is 30,000 to 200,000 per cm, and no gap is given where it ends well below the cells' lowest transitions. The index is at 633 nm, from ε∞ in a finite field, with that spectrum's dispersion.", "check_against_measurements": {"summary": "Against measurements on dense films and bulk glasses of oxides and oxynitrides, this method's mean error, and its root-mean-square error in a change, were: density 1% low and 5% (45 cases); Young's modulus 18% low and 21% (29 cases); index 1% high and 3% (34 cases); dielectric constant κ 3% low and 37% (76 cases); Tauc gap 13% low and 23% (31 cases, and 1 with no value). Over amorphous materials of all sorts, they were 1% high and 2% for 50 bond lengths, and 1% high and 13% for 53 coordination numbers. No formation energy or thermal conductivity was compared.", "properties": {"density": {"bar": "met", "least_change_taken_as_resolved": "12%"}, "Young's modulus": {"bar": "missed, with an error in a change of 21% (23% among films), against a bar of 11% and 64% for predicting no change", "least_change_taken_as_resolved": "26%"}, "refractive index": {"bar": "missed, with an error in a change of 4.1% among films, against a bar of 3.5% and 19% for predicting no change", "least_change_taken_as_resolved": "7%"}, "dielectric constant κ": {"bar": "missed, with an error in a change of 37% (45% among films), against a bar of 15% and 90% for predicting no change", "least_change_taken_as_resolved": "45%"}, "Tauc gap": {"bar": "missed, with an error in a change of 23%, against a bar of 9% and 39% for predicting no change", "least_change_taken_as_resolved": "26%"}, "mean bond length": {"bar": "missed, with an error in a change of 2.7% among films, against a bar of 2% and 22% for predicting no change", "least_change_taken_as_resolved": "4%"}, "mean coordination number": {"bar": "missed, with an error in a change of 13% (15% among films), against a bar of 10% and 69% for predicting no change", "least_change_taken_as_resolved": "17%"}}}, "atoms_in_the_cell": {"Al": 32, "Ca": 2, "La": 6, "O": 59}, "density_g_per_cm3": 3.907, "youngs_modulus_gpa": 145.937, "mean_coordination": 5.175, "mean_bond_length_angstrom": 2.016, "formation_energy_ev_per_atom": -3.335, "static_dielectric_constant": 12.481, "refractive_index": 1.768, "tauc_gap_ev": 5.98, "bulk_modulus_gpa": 122.071, "shear_modulus_gpa": 56.097, "electronic_dielectric_constant": 3.074, "hse06_gap_between_levels_at_gamma_ev": 4.895, "failures": [], "structure_from_the_learned_potential": {"cubic_cell_side_angstrom": 10.502, "positions_angstrom": {"Al": [[0.623, 2.307, 0.576], [7.192, 3.039, 5.118], [7.028, 9.459, 8.795], [9.757, 6.993, 10.072], [5.108, 4.136, 10.315], [1.056, 3.47, 7.985], [3.192, 3.851, 2.165], [2.277, 8.08, 2.143], [2.015, 5.294, 0.047], [1.977, 9.318, 7.584], [9.319, 4.308, 10.144], [4.971, 8.289, 7.809], [3.449, 1.378, 0.511], [8.715, 8.593, 1.853], [7.515, 3.332, 1.864], [9.709, 4.487, 5.668], [1.977, 1.641, 6.054], [1.181, 6.26, 7.434], [6.18, 0.154, 1.159], [7.564, 2.657, 7.833], [4.718, 1.898, 3.755], [10.0, 8.68, 7.658], [8.251, 1.488, 10.408], [10.178, 1.964, 3.87], [2.09, 1.033, 3.32], [0.56, 10.093, 10.458], [5.625, 7.239, 4.993], [2.639, 6.043, 4.429], [8.225, 7.067, 3.992], [4.321, 9.434, 3.275], [5.747, 4.869, 3.879], [9.57, 1.045, 6.436]], "Ca": [[3.577, 8.534, 10.437], [0.582, 9.038, 4.646]], "La": [[0.126, 5.267, 2.596], [7.444, 6.206, 7.626], [4.223, 4.703, 7.044], [7.189, 10.083, 5.256], [4.469, 1.18, 8.113], [6.36, 6.729, 0.948]], "O": [[6.11, 4.486, 5.566], [8.73, 1.546, 4.82], [3.824, 4.9, 0.775], [0.378, 2.083, 6.933], [4.775, 3.59, 3.12], [9.729, 8.598, 0.39], [3.353, 8.556, 8.272], [0.596, 1.66, 2.39], [0.181, 3.256, 9.511], [4.38, 6.044, 4.449], [7.074, 0.288, 9.885], [7.361, 7.643, 5.498], [8.965, 8.817, 3.594], [2.334, 5.88, 6.127], [0.15, 4.786, 7.096], [8.309, 5.895, 9.827], [6.535, 6.463, 3.48], [8.321, 8.477, 8.23], [4.355, 2.573, 10.063], [8.101, 1.066, 7.4], [9.655, 9.8, 6.29], [5.281, 6.955, 6.785], [9.359, 5.985, 4.809], [5.879, 9.776, 7.426], [8.107, 3.022, 9.457], [1.713, 9.358, 1.046], [7.258, 1.642, 1.415], [10.348, 7.046, 8.422], [3.248, 1.924, 2.172], [5.889, 8.118, 9.356], [1.848, 1.147, 10.34], [2.592, 9.819, 3.421], [10.35, 3.61, 4.322], [5.853, 2.804, 7.686], [8.296, 3.665, 6.488], [0.087, 5.572, 0.175], [5.296, 0.365, 2.837], [7.383, 3.8, 3.526], [0.836, 0.909, 4.732], [7.07, 9.112, 1.49], [8.63, 6.813, 2.109], [2.096, 5.222, 8.733], [2.617, 0.201, 6.828], [4.582, 0.057, 0.249], [9.193, 3.561, 1.289], [0.644, 9.638, 8.724], [6.005, 1.735, 4.997], [9.86, 0.917, 0.192], [2.124, 6.847, 0.864], [5.524, 5.252, 9.015], [6.445, 4.367, 0.968], [3.159, 1.785, 4.648], [4.133, 8.153, 2.089], [1.623, 7.262, 3.585], [5.119, 8.886, 4.707], [2.664, 2.868, 7.275], [1.075, 8.095, 6.686], [2.278, 4.678, 3.419], [1.657, 3.771, 1.072]]}}, "structure_relaxed_by_dft": {"cubic_cell_side_angstrom": 10.496, "positions_angstrom": {"Al": [[0.633, 2.301, 0.57], [7.182, 3.043, 5.126], [7.021, 9.447, 8.8], [9.752, 6.985, 10.064], [5.106, 4.139, 10.309], [1.053, 3.465, 7.981], [3.195, 3.856, 2.16], [2.272, 8.075, 2.151], [2.021, 5.291, 0.047], [1.97, 9.313, 7.575], [9.318, 4.3, 10.14], [4.96, 8.282, 7.814], [3.447, 1.377, 0.516], [8.709, 8.597, 1.845], [7.51, 3.332, 1.87], [9.707, 4.483, 5.663], [1.975, 1.646, 6.046], [1.182, 6.258, 7.428], [6.173, 0.151, 1.152], [7.559, 2.648, 7.832], [4.712, 1.898, 3.736], [9.989, 8.672, 7.654], [8.248, 1.483, 10.407], [10.168, 1.962, 3.858], [2.09, 1.034, 3.32], [0.556, 10.083, 10.45], [5.626, 7.232, 4.996], [2.641, 6.042, 4.428], [8.228, 7.067, 3.984], [4.326, 9.428, 3.269], [5.754, 4.868, 3.876], [9.569, 1.04, 6.429]], "Ca": [[3.549, 8.528, 10.437], [0.574, 9.032, 4.639]], "La": [[0.137, 5.267, 2.591], [7.43, 6.197, 7.616], [4.218, 4.706, 7.049], [7.186, 10.076, 5.258], [4.451, 1.17, 8.113], [6.343, 6.729, 0.959]], "O": [[6.124, 4.513, 5.573], [8.726, 1.549, 4.818], [3.83, 4.914, 0.775], [0.377, 2.085, 6.924], [4.773, 3.597, 3.119], [9.717, 8.595, 0.378], [3.343, 8.559, 8.275], [0.605, 1.662, 2.384], [0.184, 3.245, 9.507], [4.382, 6.043, 4.443], [7.07, 0.283, 9.887], [7.362, 7.627, 5.496], [8.945, 8.817, 3.594], [2.334, 5.877, 6.124], [0.154, 4.781, 7.09], [8.308, 5.882, 9.815], [6.538, 6.46, 3.477], [8.312, 8.468, 8.227], [4.351, 2.577, 10.066], [8.097, 1.062, 7.389], [9.651, 9.79, 6.284], [5.272, 6.958, 6.78], [9.363, 5.982, 4.803], [5.871, 9.766, 7.432], [8.107, 3.014, 9.453], [1.695, 9.354, 1.058], [7.251, 1.641, 1.419], [10.344, 7.039, 8.415], [3.253, 1.929, 2.175], [5.878, 8.109, 9.36], [1.854, 1.138, 10.33], [2.598, 9.812, 3.421], [10.345, 3.606, 4.317], [5.849, 2.787, 7.659], [8.296, 3.663, 6.492], [0.09, 5.56, 0.17], [5.288, 0.368, 2.82], [7.376, 3.803, 3.531], [0.836, 0.912, 4.728], [7.056, 9.104, 1.49], [8.627, 6.816, 2.105], [2.1, 5.227, 8.728], [2.612, 0.205, 6.826], [4.576, 0.055, 0.239], [9.189, 3.553, 1.292], [0.64, 9.635, 8.716], [6.001, 1.737, 4.976], [9.856, 0.914, 0.201], [2.106, 6.839, 0.88], [5.522, 5.243, 8.998], [6.443, 4.366, 0.968], [3.157, 1.791, 4.646], [4.133, 8.145, 2.084], [1.619, 7.26, 3.595], [5.128, 8.881, 4.698], [2.661, 2.869, 7.277], [1.073, 8.089, 6.678], [2.279, 4.681, 3.412], [1.671, 3.763, 1.062]]}}, "run_times": ["melt and quench on the learned potential PET-MAD-S 1.6 (with VASP's single points, to correct its pressure), 6 runs (99 atoms): 4,922 to 5,041 s each on 4 vCPUs (AMD EPYC).", "r²SCAN+rVV10 relaxation in VASP, 6 runs (99 atoms): 237 to 470 s each on 16 vCPUs (AMD EPYC, Intel Xeon).", "r²SCAN response to a field in VASP, 4 runs (99 atoms): 970 to 1,777 s each on 16 vCPUs (AMD EPYC, Intel Xeon).", "r²SCAN+rVV10 force constants in VASP, 4 runs (99 atoms): 566 to 675 s each on 16 vCPUs (AMD EPYC, Intel Xeon).", "r²SCAN+rVV10 elastic constants in VASP, 6 runs (99 atoms): 755 to 1,412 s each on 16 vCPUs (AMD EPYC, Intel Xeon).", "HSE06 levels in VASP, 4 runs (99 atoms): 205 to 262 s each on 16 vCPUs (AMD EPYC).", "r²SCAN optical spectrum in VASP, 4 runs (99 atoms): 536 to 860 s each on 16 vCPUs (AMD EPYC, Intel Xeon)."]}